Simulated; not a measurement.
{"formula": "HfMn2", "space_group": "P6_3/mmc", "property": "relaxed structure and ground state", "method": {"name": "rVV10", "program": "VASP 6.6.1", "in_general": "The crystal is relaxed with density functional theory in VASP, a plane-wave PAW code, using rVV10, a nonlocal van der Waals functional, with spin. DFT starts from a learned potential's guess (PET-MAD or PET-OMat) where that lies near the starting structure, and from the starting structure too where the guess goes far. A few collinear magnetic orders are tried wherever a moment survives, and the relaxation keeps the starting symmetry unless such an order lowers it. All this is at 0 K, for perfectly ordered crystals, without zero-point energy, spin–orbit coupling or a Hubbard U. VASP gives the energies, forces and stresses, and our own optimiser moves the atoms and the cell, with the stress corrected for the finite cutoff.", "caveats": ["This functional's exchange is a GGA's, which makes a magnetic insulator's gap far too narrow, or closes it. In our test rev-vdW-DF2 gave NiCl₂ 1.0 eV, where HSE06 gave 4.2."]}, "notes": ["This functional's exchange is a GGA's, which makes a magnetic insulator's gap far too narrow, or closes it. In our test rev-vdW-DF2 gave NiCl₂ 1.0 eV, where HSE06 gave 4.2."], "values": {"volume_Å3_per_atom": 14.25, "density_g_per_cm3": 11.2, "formation_energy_eV_per_atom": -0.29, "band_gap_eV": 0.0, "magnetic_order": "ferromagnetic", "net_spin_moment_μB_per_formula_unit": 1.07, "largest_atomic_spin_moment_μB": 0.99}, "structure": {"cell": {"a": 4.915, "c": 8.175}, "sites": [["Hf", "4f", "1/3", "2/3", 0.0634], ["Mn", "2a", 0, 0, 0], ["Mn", "6h", 0.8293, 0.6586, 0.25]], "relaxed_in": "rVV10", "starting_structure": "a measured one from the Crystallography Open Database", "before_relaxation": {"space_group": "P6_3/mmc", "cell": {"a": 4.995, "c": 8.213}, "sites": [["Hf", "4f", "1/3", "2/3", 0.063], ["Mn", "2a", 0, 0, 0], ["Mn", "6h", 0.833, 0.666, 0.25]]}}, "measured": ["Measured at an unlisted temperature: a = 4.995 Å and c = 8.213 Å (Wernick and Haszko, Journal of Physics and Chemistry of Solids 18, 207, 1961; COD 1523075). The relaxed volume is 3.6% smaller. In the measured cell, the relaxed fractional coordinates put every atom within 0.04 Å of its measured place."], "notes_on_the_results": {"notes": ["Relaxed HfMn₂: space group P6_3/mmc, 12 atoms in the primitive cell, 14.25 Å³ per atom, 11.20 g/cm³", "Neighbours: Hf has 12 Mn (3 at 2.88, 6 at 2.89 and 3 at 2.91 Å) and 4 Hf (3 at 3.02 and 1 at 3.05 Å). Mn1 has 6 Mn at 2.51 Å and 6 Hf at 2.88 Å [icosahedron]. Mn2 has 6 Mn (2 at 2.40, 2 at 2.51 and 2 at 2.52 Å) and 6 Hf (4 at 2.89 and 2 at 2.91 Å) [icosahedron].", "Formation energy: −0.290 eV per atom, from hcp Hf (space group P6_3/mmc) and antiferromagnetic γ-Mn (space group I4/mmm, not its usual form).", "Magnetism: ferromagnetic, with a net moment of 1.07 μB per formula unit (μ₀M = 0.293 T). The moments within atomic spheres, whose radii are about 0.4 of each atom's shortest bond and so grow with it, are Hf −0.09, Mn1 0.99, Mn2 0.48 μB.", "This is the lowest state found from 30 collinear starts. On the structure relaxed from parallel spins, rougher runs with fewer k-points give the states these energies in meV per magnetic atom, by the share of pairs that are opposed: parallel, 0; none of Mn2–Mn2 at 2.40 Å, half of Mn1–Mn2 at 2.51 Å and all of Mn1–Mn1 at 4.09 Å (0.2 to 1.1 μB on only 3/4 of the Mn), +11.7; all of Mn1–Mn1 at 4.09 Å (0.5 μB on only 1/4 of the Mn), +22; all of Mn2–Mn2 at 2.40 Å (0.2 μB on only 1/4 of the Mn), +23. The list leaves out further states, from +22 up. The atoms that count as magnetic here are 1/4 of the Mn.", "Band gap (rVV10): none, so it is a metal. The density of states at the Fermi level, averaged over about 0.1 eV, is 1.29 per eV per atom. Its spin polarisation is 33%, in favour of the majority spin."]}, "run_times": {"this_calculation": ["VASP, rVV10 single point, 30 runs (12 atoms): from 2.0 min (196 k-points, light settings) to 19 min (196 k-points, spin-polarised, light settings) on 16 vCPUs, summing to 4.7 h.", "VASP, rVV10 single point, 5 runs (24 atoms, spin-polarised): from 13 min to 38 min (both of those: 96 k-points, light settings) on 32 vCPUs, summing to 1.9 h.", "The learned potential PET-OMat, finite-difference Hessian to precondition DFT's relaxation, 4 runs: from 10 s (12 atoms) to 13 s (24 atoms) on 4 vCPUs (AMD EPYC), summing to 44 s.", "VASP, rVV10 relaxation, 2 runs (12 atoms, 144 k-points, spin-polarised): 11 min (5 steps) and 40 min (8 steps) on 16 vCPUs (AMD EPYC).", "VASP, rVV10 relaxation, 2 runs (24 atoms, 60 k-points, spin-polarised): 36 min (5 steps) and 48 min (3 steps) on 32 vCPUs (AMD EPYC).", "VASP, rVV10 single point with band energies (12 atoms, 320 k-points, bands at 88 k-points, spin-polarised): 18 min on 16 vCPUs (AMD EPYC).", "Together these used 199 vCPU-hours."]}}